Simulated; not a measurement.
{"formula": "Bi2Te2S", "space_group": "R-3m", "property": "shifts of the vibrations at Γ with pressure", "method": {"name": "harmonic modes at Γ, from force constants by displacements in r²SCAN+rVV10, in cells with 2% less and more volume, with the shape and atoms relaxed", "program": "The DFT code, with our own scripts for the modes and their slopes", "known_error": "In our tests on 14 insulators without moments, half of 62 measured slopes, all under 10 cm⁻¹ per GPa, were met within 0.4, and nine in ten within 1.1."}, "notes": ["A Grüneisen parameter is −d ln ν/d ln V, and a slope is that times the frequency over the bulk modulus, both at zero pressure and 0 K.", "Under 50 cm⁻¹ neither a Grüneisen parameter nor a slope counts as a value, since a small error in the forces can change them much.", "In our tests, two codes' Grüneisen parameters differed by up to 0.15 for lines above 170 cm⁻¹, and mostly by up to 0.4 for those from 90 to 150, and none under 90 was compared. For a line near 90 cm⁻¹ that pressure softens fast, they were −5.9 and −4.4.", "Polar modes are taken at their transverse frequencies.", "The vibrations are calculated without spin–orbit coupling, which can shift them with such heavy atoms.", "The remaining notes are on the crystal's structure and ground state.", "The ground state's two gaps alone don't show whether spin–orbit coupling has inverted the bands.", "Without spin–orbit coupling, the gap in r²SCAN+rVV10 of a compound of Pb, Bi or Po can be far wider than the real one, as it is in PbTe and Bi₂Te₃.", "With spin–orbit coupling a gap in r²SCAN+rVV10 is usually too narrow, unless the bands are inverted, so it needn't be nearer the real one than the gap without."], "caution": "The crystal's structure or ground state is in some doubt; see the notes after the results.", "values": {"highest_mode_slope_cm-1_per_GPa": -0.2, "highest_mode_gruneisen_parameter": -0.03, "least_gruneisen_parameter_of_modes_from_50_cm-1": -0.03, "modes": [{"frequency_cm-1": 36, "symmetry": "Eg", "allowed_in": "Raman", "gruneisen_parameter": null, "slope_cm-1_per_GPa": null, "kinetic_energy_and_motion": "Bi 73%, Te 27%"}, {"frequency_cm-1": 62, "symmetry": "A1g", "allowed_in": "Raman", "gruneisen_parameter": 1.7, "slope_cm-1_per_GPa": 3.8, "kinetic_energy_and_motion": "Bi 55%, Te 45%"}, {"frequency_cm-1": 80, "symmetry": "Eu", "allowed_in": "infrared", "gruneisen_parameter": 1.4, "slope_cm-1_per_GPa": 4.1, "kinetic_energy_and_motion": "Te 46%, Bi 40%; stretches Bi–Te"}, {"frequency_cm-1": 113, "symmetry": "Eg", "allowed_in": "Raman", "gruneisen_parameter": 0.8, "slope_cm-1_per_GPa": 3.2, "kinetic_energy_and_motion": "Te 73%, Bi 27%; stretches Bi–Te"}, {"frequency_cm-1": 149, "symmetry": "A2u", "allowed_in": "infrared", "gruneisen_parameter": 0.3, "slope_cm-1_per_GPa": 1.4, "kinetic_energy_and_motion": "Te 63%, Bi 37%; stretches Bi–Te"}, {"frequency_cm-1": 159, "symmetry": "A1g", "allowed_in": "Raman", "gruneisen_parameter": 0.4, "slope_cm-1_per_GPa": 2.3, "kinetic_energy_and_motion": "Te 55%, Bi 45%; stretches Bi–Te"}, {"frequency_cm-1": 164, "symmetry": "Eu", "allowed_in": "infrared", "gruneisen_parameter": 0.8, "slope_cm-1_per_GPa": 4.5, "kinetic_energy_and_motion": "S 82%, Te 18%"}, {"frequency_cm-1": 203, "symmetry": "A2u", "allowed_in": "infrared", "gruneisen_parameter": -0.03, "slope_cm-1_per_GPa": -0.2, "kinetic_energy_and_motion": "S 95%"}], "bulk_modulus_GPa": 28, "percent_change_of_axes_for_1_percent_of_volume": {"a": 0.15, "c": 0.7}}, "structure": {"cell": {"a": 4.256, "c": 30.54}, "sites": [["Bi", "6c", 0, 0, 0.3901], ["Te", "6c", 0, 0, 0.2185], ["S", "3a", 0, 0, 0]], "relaxed_in": "r²SCAN+rVV10", "starting_structure": "a measured one from the Crystallography Open Database"}, "ground_state": {"method": "r²SCAN+rVV10", "program": "dft", "energy_above_hull_meV_per_atom": 0, "magnetic_order": "none"}, "notes_on_the_results": {"notes": ["A separate calculation of its harmonic spectrum, by frozen waves, found no imaginary mode at its own wavevectors.", "The remaining notes are on the crystal's structure and ground state.", "Learned potentials relaxed some other structures of this formula and put them higher, and DFT didn't calculate them, so one may still be lower."]}, "run_times": {"this_property": ["r²SCAN+rVV10 relaxation in a fixed cell, 5 runs (5 atoms, 338 k-points): from 10 s (1 step) to 22 s (3 steps) on 16 vCPUs, summing to 86 s.", "r²SCAN+rVV10 finite-difference Γ-point phonons with their ground state, 4 runs (5 atoms): from 79 s to 2.8 min (both of those: 968 k-points) on 16 vCPUs, summing to 7.3 min.", "Together these used 2.3 vCPU-hours."]}}